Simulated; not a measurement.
{"series": "GaN with 16 Zn on cation sites and 8 X on cation sites, in a cell of 48 formula units, stress-free", "what_changes": "the element X", "about": "These values are gathered from the members' own records, and the series may have further members that aren't given here. A pair of members is compared in the methods that have both. The methods disagree on it if two put it in opposite orders, each by more than any stated margin, and it's otherwise too close to tell if one is within that margin. Signs are counted likewise. A percentage is null where the mean size is within the margin. Agreement between methods doesn't show that they're right.", "quantities": [{"quantity": "the rock salt phase's energy over the wurtzite phase's, in meV per formula unit", "methods_and_checks": ["DFT, from structures that the learned potential PET-MAD proposed. Each semilocal functional has its own relaxations, and any other method is a single point on those of r²SCAN+rVV10. Rock salt's cations are always quasi-random. The nearest checks against measurements follow, for r²SCAN+rVV10. The dopant's share past which rock salt is lower than wurtzite, against where it first appears in films: 33% off on 4 values (mark 25%). This missed our marks. It's 49% against 35 to 40% in AlScN, 37% against 58% in ZnMgO, and 19% against 30% in AlCrN."], "members": [{"member": "Nb", "r²SCAN+rVV10": 478.5, "r²SCAN": 532.6, "PBEsol": 462.2, "LDA": 466.5, "HSE06": 529.1}, {"member": "Ta", "r²SCAN+rVV10": 459.3, "r²SCAN": 514.8, "PBEsol": 447.0, "LDA": 454.5, "HSE06": 505.4}], "agreement": {"margin": 2.0, "all methods": {"on_each_member's_sign": {"agree": 2, "disagree": 0}, "on_each_pair's_order": {"agree": 1, "disagree": 0}}, "r²SCAN against r²SCAN+rVV10": {"on_each_member's_sign": {"agree": 2, "disagree": 0}, "on_each_pair's_order": {"agree": 1, "disagree": 0}, "mean_difference": 54.8, "mean_absolute_difference_as_percent_of_the_mean_size": 11.7, "mean_absolute_difference_in_changes_between_members_as_percent_of_their_mean_size": 7.3}, "PBEsol against r²SCAN+rVV10": {"on_each_member's_sign": {"agree": 2, "disagree": 0}, "on_each_pair's_order": {"agree": 1, "disagree": 0}, "mean_difference": -14.3, "mean_absolute_difference_as_percent_of_the_mean_size": 3.0, "mean_absolute_difference_in_changes_between_members_as_percent_of_their_mean_size": 20.8}, "LDA against r²SCAN+rVV10": {"on_each_member's_sign": {"agree": 2, "disagree": 0}, "on_each_pair's_order": {"agree": 1, "disagree": 0}, "mean_difference": -8.4, "mean_absolute_difference_as_percent_of_the_mean_size": 1.8, "mean_absolute_difference_in_changes_between_members_as_percent_of_their_mean_size": 37.5}, "HSE06 against r²SCAN+rVV10": {"on_each_member's_sign": {"agree": 2, "disagree": 0}, "on_each_pair's_order": {"agree": 1, "disagree": 0}, "mean_difference": 48.3, "mean_absolute_difference_as_percent_of_the_mean_size": 10.3, "mean_absolute_difference_in_changes_between_members_as_percent_of_their_mean_size": 23.4}}}, {"quantity": "the wurtzite phase's gap, in eV", "methods_and_checks": ["DFT, from structures that the learned potential PET-MAD proposed. Each semilocal functional has its own relaxations, and any other method is a single point on those of r²SCAN+rVV10. The gap counts a defect's level. The nearest checks against measurements follow. The HSE06 gap, against AlScN, AlBN, AlYN and ZnMgO films: 12% off on 13 values (mark 10%); the changes are 39% off; 7 of 8 go the right way. This missed our marks."], "members": [{"member": "Nb", "r²SCAN+rVV10": 1.0, "r²SCAN": 1.03, "PBEsol": 0.8, "LDA": 0.73, "HSE06": 1.79}, {"member": "Ta", "r²SCAN+rVV10": 1.2, "r²SCAN": 1.22, "PBEsol": 0.85, "LDA": 1.0, "HSE06": 2.07}], "agreement": {"margin": 0.03, "all methods": {"on_each_member's_sign": {"agree": 2, "disagree": 0}, "on_each_pair's_order": {"agree": 1, "disagree": 0}}, "r²SCAN against r²SCAN+rVV10": {"on_each_member's_sign": {"agree": 2, "disagree": 0}, "on_each_pair's_order": {"agree": 1, "disagree": 0}, "mean_difference": 0.025, "mean_absolute_difference_as_percent_of_the_mean_size": 2.3, "mean_absolute_difference_in_changes_between_members_as_percent_of_their_mean_size": 5.0}, "PBEsol against r²SCAN+rVV10": {"on_each_member's_sign": {"agree": 2, "disagree": 0}, "on_each_pair's_order": {"agree": 1, "disagree": 0}, "mean_difference": -0.275, "mean_absolute_difference_as_percent_of_the_mean_size": 25.0, "mean_absolute_difference_in_changes_between_members_as_percent_of_their_mean_size": 75.0}, "LDA against r²SCAN+rVV10": {"on_each_member's_sign": {"agree": 2, "disagree": 0}, "on_each_pair's_order": {"agree": 1, "disagree": 0}, "mean_difference": -0.235, "mean_absolute_difference_as_percent_of_the_mean_size": 21.4, "mean_absolute_difference_in_changes_between_members_as_percent_of_their_mean_size": 35.0}, "HSE06 against r²SCAN+rVV10": {"on_each_member's_sign": {"agree": 2, "disagree": 0}, "on_each_pair's_order": {"agree": 1, "disagree": 0}, "mean_difference": 0.83, "mean_absolute_difference_as_percent_of_the_mean_size": 75.5, "mean_absolute_difference_in_changes_between_members_as_percent_of_their_mean_size": 40.0}}}, {"quantity": "the barrier to uniform reversal by the layered hexagonal structure, in meV per formula unit", "methods_and_checks": ["DFT, from structures that the learned potential PET-MAD proposed. Each semilocal functional has its own relaxations, and any other method is a single point on those of r²SCAN+rVV10. A barrier is its top over the starting state, so it leaves out the larger climb from any lower structure on the way. Barriers have no measured values. The nearest checks against measurements follow, for r²SCAN+rVV10. The steepest slope of a uniform reversal's energy against its polarisation, in stress-free cells, against alloy films' coercive fields: 4.0 times as large on 9 values (mark 50%). This missed our marks. In clamped AlScN it's 6 times. Films switch by nuclei and moving walls. That slope's relative changes, against those of coercive fields: the changes are 39% off; 12 of 14 go the right way. This met our marks."], "members": [{"member": "Nb", "r²SCAN+rVV10": 211.9, "r²SCAN": 221.3, "PBEsol": 196.5, "LDA": 200.7, "HSE06": 215.5}, {"member": "Ta", "r²SCAN+rVV10": 210.1, "r²SCAN": 220.4, "PBEsol": 196.8, "LDA": 201.5, "HSE06": 212.5}], "agreement": {"margin": 2.0, "all methods": {"on_each_member's_sign": {"agree": 2, "disagree": 0}, "on_each_pair's_order": {"agree": 0, "disagree": 0, "too_close_to_tell": 1}}, "r²SCAN against r²SCAN+rVV10": {"on_each_member's_sign": {"agree": 2, "disagree": 0}, "on_each_pair's_order": {"agree": 0, "disagree": 0, "too_close_to_tell": 1}, "mean_difference": 9.85, "mean_absolute_difference_as_percent_of_the_mean_size": 4.7, "mean_absolute_difference_in_changes_between_members_as_percent_of_their_mean_size": null}, "PBEsol against r²SCAN+rVV10": {"on_each_member's_sign": {"agree": 2, "disagree": 0}, "on_each_pair's_order": {"agree": 0, "disagree": 0, "too_close_to_tell": 1}, "mean_difference": -14.3, "mean_absolute_difference_as_percent_of_the_mean_size": 6.8, "mean_absolute_difference_in_changes_between_members_as_percent_of_their_mean_size": null}, "LDA against r²SCAN+rVV10": {"on_each_member's_sign": {"agree": 2, "disagree": 0}, "on_each_pair's_order": {"agree": 0, "disagree": 0, "too_close_to_tell": 1}, "mean_difference": -9.9, "mean_absolute_difference_as_percent_of_the_mean_size": 4.7, "mean_absolute_difference_in_changes_between_members_as_percent_of_their_mean_size": null}, "HSE06 against r²SCAN+rVV10": {"on_each_member's_sign": {"agree": 2, "disagree": 0}, "on_each_pair's_order": {"agree": 0, "disagree": 0, "too_close_to_tell": 1}, "mean_difference": 3.0, "mean_absolute_difference_as_percent_of_the_mean_size": 1.4, "mean_absolute_difference_in_changes_between_members_as_percent_of_their_mean_size": null}}}, {"quantity": "the barrier on the lowest free path found, in meV per formula unit", "methods_and_checks": ["DFT, from structures that the learned potential PET-MAD proposed. Each semilocal functional has its own relaxations, and any other method is a single point on those of r²SCAN+rVV10. A barrier is its top over the starting state, so it leaves out the larger climb from any lower structure on the way. On a free path the rows of atoms needn't reverse in step, so its barrier depends on the cell's size. The main method is r²SCAN+rVV10. The other methods have only the saddle that is highest in the main one. Barriers have no measured values. The nearest checks against measurements follow, for r²SCAN+rVV10. The steepest slope of a uniform reversal's energy against its polarisation, in stress-free cells, against alloy films' coercive fields: 4.0 times as large on 9 values (mark 50%). This missed our marks. In clamped AlScN it's 6 times. Films switch by nuclei and moving walls. That slope's relative changes, against those of coercive fields: the changes are 39% off; 12 of 14 go the right way. This met our marks."], "members": [{"member": "Nb", "r²SCAN+rVV10": 58.4, "r²SCAN": 52.9, "PBEsol": 53.4, "LDA": 59.6, "HSE06": 46.8}, {"member": "Ta", "r²SCAN+rVV10": 57.8, "r²SCAN": 51.4, "PBEsol": 52.3, "LDA": 58.6, "HSE06": 45.0}], "agreement": {"margin": 2.0, "all methods": {"on_each_member's_sign": {"agree": 2, "disagree": 0}, "on_each_pair's_order": {"agree": 0, "disagree": 0, "too_close_to_tell": 1}}, "r²SCAN against r²SCAN+rVV10": {"on_each_member's_sign": {"agree": 2, "disagree": 0}, "on_each_pair's_order": {"agree": 0, "disagree": 0, "too_close_to_tell": 1}, "mean_difference": -5.95, "mean_absolute_difference_as_percent_of_the_mean_size": 10.2, "mean_absolute_difference_in_changes_between_members_as_percent_of_their_mean_size": null}, "PBEsol against r²SCAN+rVV10": {"on_each_member's_sign": {"agree": 2, "disagree": 0}, "on_each_pair's_order": {"agree": 0, "disagree": 0, "too_close_to_tell": 1}, "mean_difference": -5.25, "mean_absolute_difference_as_percent_of_the_mean_size": 9.0, "mean_absolute_difference_in_changes_between_members_as_percent_of_their_mean_size": null}, "LDA against r²SCAN+rVV10": {"on_each_member's_sign": {"agree": 2, "disagree": 0}, "on_each_pair's_order": {"agree": 0, "disagree": 0, "too_close_to_tell": 1}, "mean_difference": 1.0, "mean_absolute_difference_as_percent_of_the_mean_size": 1.7, "mean_absolute_difference_in_changes_between_members_as_percent_of_their_mean_size": null}, "HSE06 against r²SCAN+rVV10": {"on_each_member's_sign": {"agree": 2, "disagree": 0}, "on_each_pair's_order": {"agree": 0, "disagree": 0, "too_close_to_tell": 1}, "mean_difference": -12.2, "mean_absolute_difference_as_percent_of_the_mean_size": 21.0, "mean_absolute_difference_in_changes_between_members_as_percent_of_their_mean_size": null}}}, {"quantity": "the polarisation that reverses by the layered hexagonal structure, in μC/cm²", "methods_and_checks": ["DFT, from structures that the learned potential PET-MAD proposed. Each semilocal functional has its own relaxations, and any other method is a single point on those of r²SCAN+rVV10. The nearest checks against measurements follow, for r²SCAN+rVV10. The polarisation, against the remanent one of AlScN, AlBN, AlYN, AlGdN, GaScN and ZnMgO films: 7% off on 15 values (mark 10%); the changes are 37% off; 6 of 6 go the right way. This met our marks."], "members": [{"member": "Nb", "r²SCAN+rVV10": 122.3, "r²SCAN": 121.1, "PBEsol": 122.3, "LDA": 124.7}, {"member": "Ta", "r²SCAN+rVV10": 122.3, "r²SCAN": 120.9, "PBEsol": 121.4, "LDA": 124.7}], "agreement": {"margin": 0.3, "all methods": {"on_each_member's_sign": {"agree": 2, "disagree": 0}, "on_each_pair's_order": {"agree": 0, "disagree": 0, "too_close_to_tell": 1}}, "r²SCAN against r²SCAN+rVV10": {"on_each_member's_sign": {"agree": 2, "disagree": 0}, "on_each_pair's_order": {"agree": 0, "disagree": 0, "too_close_to_tell": 1}, "mean_difference": -1.3, "mean_absolute_difference_as_percent_of_the_mean_size": 1.1, "mean_absolute_difference_in_changes_between_members_as_percent_of_their_mean_size": null}, "PBEsol against r²SCAN+rVV10": {"on_each_member's_sign": {"agree": 2, "disagree": 0}, "on_each_pair's_order": {"agree": 0, "disagree": 0, "too_close_to_tell": 1}, "mean_difference": -0.45, "mean_absolute_difference_as_percent_of_the_mean_size": 0.4, "mean_absolute_difference_in_changes_between_members_as_percent_of_their_mean_size": null}, "LDA against r²SCAN+rVV10": {"on_each_member's_sign": {"agree": 2, "disagree": 0}, "on_each_pair's_order": {"agree": 0, "disagree": 0, "too_close_to_tell": 1}, "mean_difference": 2.4, "mean_absolute_difference_as_percent_of_the_mean_size": 2.0, "mean_absolute_difference_in_changes_between_members_as_percent_of_their_mean_size": null}}}]}